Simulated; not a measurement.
{"formula": "Hf2ZrGeO8", "space_group": "I-42m", "property": "electronic permittivity and Born charges", "method": {"name": "HSE06 perturbation theory, with the ions held, on the structure from r²SCAN", "program": "dft", "known_error": "In our tests of HSE06 on 19 crystals without moments, the electronic permittivity was typically 2% from the measured one, and at worst 35% too low."}, "notes": ["The indices and the reflectance, at normal incidence, hold well below the gap and above the vibrations, and the polarisability is by Clausius and Mossotti's relation. A single permittivity is a mean over directions, and the single index and the reflectance follow from the mean electronic permittivity. The principal indices are listed lowest first, and the birefringence is their spread.", "Tensors have x along a and y in the plane of a and b, and a Born tensor is that of the atom at its site's listed position, with a row for each direction of the field. An element's sites are numbered in the structure's order.", "The structure's stability wasn't tested in HSE06.", "The values leave out spin–orbit coupling.", "The remaining notes are on the crystal's structure and ground state.", "The gap in r²SCAN is typically 20 to 30% too narrow, by our tests."], "values": {"electronic_permittivity": 4.35, "refractive_index": 2.09, "principal_refractive_indices": [2.044, 2.106, 2.106], "birefringence": 0.062, "reflectance_below_the_gap": 0.124, "electronic_polarisability_Å3_per_formula_unit": 16.4, "electronic_permittivity_tensor": [[4.43, 0, 0], [0, 4.43, 0], [0, 0, 4.18]], "born_charges_e": [{"site": "Hf", "mean": 5.22, "tensor": [[5.55, 0.08, 0], [-0.08, 5.55, 0], [0, 0, 4.55]]}, {"site": "Zr", "mean": 5.22, "tensor": [[5.01, 0, 0], [0, 5.01, 0], [0, 0, 5.65]]}, {"site": "Ge", "mean": 3.8, "tensor": [[3.94, 0, 0], [0, 3.94, 0], [0, 0, 3.5]]}, {"site": "O1", "mean": -2.59, "tensor": [[-2.67, 0.77, -0.51], [0.77, -2.67, -0.51], [-0.44, -0.44, -2.42]]}, {"site": "O2", "mean": -2.27, "tensor": [[-2.34, -0.39, 0.03], [-0.39, -2.34, 0.03], [0.08, 0.08, -2.14]]}]}, "structure": {"cell": {"a": 4.993, "c": 10.47}, "sites": [["Hf", "4d", 0, 0.5, 0.25], ["Zr", "2a", 0, 0, 0], ["Ge", "2b", 0, 0, 0.5], ["O", "8i", 0.1974, 0.1974, 0.1604], ["O", "8i", 0.2137, 0.2137, 0.4108]], "relaxed_in": "r²SCAN", "starting_structure": "a calculated one, made by putting other elements into a structure from the Materials Project or the Crystallography Open Database and relaxing it with the learned potential PET-OMat"}, "ground_state": {"method": "r²SCAN", "program": "dft", "energy_above_hull_meV_per_atom": 11, "magnetic_order": "none"}, "run_times": {"this_property": ["HSE06 single point (12 atoms, 16 k-points): 14 s on 16 vCPUs (AMD EPYC).", "HSE06 DFPT permittivity and Born charges with their ground state (12 atoms, 16 k-points, further k-points of its own for the field's response): 27 s on 16 vCPUs (AMD EPYC).", "Together these used 11 vCPU-minutes."]}}